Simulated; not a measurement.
{"formula": "NbRu2Ir", "space_group": "P4/mmm", "property": "relaxed structure and formation energy", "method": {"name": "r²SCAN", "program": "dft", "known_error": "On alloys and other crystals with few anions or none in our tests, it missed measured formation enthalpies by 0.05 eV per atom and volumes by 1.5% on average. Its competing phases and elements may have used one too. Put on one zero, their energies agreed within 0.13 meV per atom in nine of ten, but about one magnetic run in fifty ended in another state."}, "notes": ["A learned potential took the relaxation's first steps, and DFT finished it. No distortion of lower symmetry was looked for, except any that an order of spins or orbitals brings, so the crystal may be unstable against one.", "The values with spin–orbit coupling rest on a further run, with no atom moved. All the others leave it out.", "The hull is built from a list of measured and predicted phases of these elements, in the same method. Most of those were relaxed by a learned potential and then loosely by DFT, which in a few left the potential's cell as it was.", "In our tests the cohesive energies of 22 transition metals missed by 0.4 eV per atom on average, and a compound carries its elements' errors in proportion.", "The states at the Fermi level are averaged over about 0.1 eV.", "The formation energy is relative to bcc Nb, hcp Ru and fcc Ir.", "Our list of phases has no other structure of this formula, so none was compared."], "structure": {"cell": {"a": 3.881, "c": 3.878}, "sites": [["Nb", "1a", 0, 0, 0], ["Ru", "2e", 0, 0.5, 0.5], ["Ir", "1c", 0.5, 0.5, 0]], "relaxed_in": "r²SCAN", "before_relaxation": {"source": "a calculated one from the Open Quantum Materials Database", "space_group": "P4/mmm", "cell": {"a": 3.904, "c": 3.903}, "sites": [["Nb", "1a", 0, 0, 0], ["Ru", "2e", 0, 0.5, 0.5], ["Ir", "1c", 0.5, 0.5, 0]]}}, "values": {"formation_energy_eV_per_atom": -0.363, "energy_above_hull_meV_per_atom": 7, "cohesive_energy_eV_per_atom": 6.9, "band_gap_eV": 0.0, "states_at_fermi_level_per_eV_per_atom": 0.93, "unenhanced_sommerfeld_coefficient_mJ_per_K2_per_mol_of_atoms": 2.19, "density_g_per_cm3": 13.85, "volume_Å3_per_atom": 14.6, "magnetic_order": "none", "formation_energy_with_spin_orbit_eV_per_atom": -0.366, "band_gap_with_spin_orbit_eV": 0.0, "states_at_fermi_level_with_spin_orbit_per_eV_per_atom": 0.91, "dimensions_of_bonding": 3, "is_polar": false, "nearest_neighbours_Å": {"Nb–Ru": 2.74, "Ru–Ir": 2.74}, "neighbours": {"Nb": "8 Ru at 2.74 Å and 4 Ir at 2.74 Å [cuboctahedron]", "Ru": "4 Nb at 2.74 Å, 4 Ir at 2.74 Å and 4 Ru at 2.74 Å [cuboctahedron]", "Ir": "8 Ru at 2.74 Å and 4 Nb at 2.74 Å [cuboctahedron]"}, "shortest_distances_of_other_pairs_Å": {"Nb–Nb": 3.88, "Ir–Ir": 3.88}, "lowest_mixture_of_other_formulas": [{"formula": "NbRuIr2", "space_group": "P4/mmm", "share_of_atoms": 0.5, "formation_energy_eV_per_atom": -0.547, "structure_is_from": "OQMD"}, {"formula": "Nb3Ru5", "space_group": "Pbam", "share_of_atoms": 0.333, "formation_energy_eV_per_atom": -0.292, "structure_is_from": "our own calculations"}, {"formula": "Ru", "share_of_atoms": 0.167}], "energy_above_that_mixture_meV_per_atom": 7}, "notes_on_the_results": {"notes": ["The relaxed crystal is itself among the listed phases, one from OQMD.", "No lower state came from starting with parallel or opposed spins."]}, "run_times": {"relaxation_and_ground_state": ["The learned potential PET-MAD, first guess at the structure, which DFT may not use (4 atoms): 10 s on 4 vCPUs (Intel Xeon).", "r²SCAN single point, 16 runs: from 5 s (4 atoms, 600 k-points, light settings) to 20 s (8 atoms, 300 k-points, spin-polarised, light settings) on 4 vCPUs (AMD EPYC), summing to 2.9 min.", "r²SCAN relaxation (4 atoms, 600 k-points, 6 steps): 10 s on 4 vCPUs (AMD EPYC).", "r²SCAN relaxation (4 atoms, 3,456 k-points, 6 steps): 10 s on 16 vCPUs (AMD EPYC).", "r²SCAN single point with band energies (4 atoms, 686 k-points, bands at 333 k-points): 11 s on 4 vCPUs (AMD EPYC).", "r²SCAN single point with density of states (4 atoms, 2,662 k-points): 15 s on 4 vCPUs (AMD EPYC).", "r²SCAN+SOC single point with density of states (4 atoms, 2,662 k-points): 15 s on 16 vCPUs (AMD EPYC).", "Together these used 21 vCPU-minutes."]}}